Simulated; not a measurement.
{"formula": "Cu12As4S13", "space_group": "I-43m", "property": "Bader charges", "method": {"name": "r²SCAN, with Bader's analysis of the density", "program": "our DFT code", "known_error": "In our tests on over 100 crystals, our DFT code's and VASP's mean charges of an element differed by 0.01 e in the median, and by about 0.3 e at most, in perchlorates, where our DFT code's match a calculation with all the electrons."}, "notes": ["Sites are numbered by element in the order of the structure's list, and are given only where an element's atoms differ by 0.05 e or more.", "A Bader charge is not an oxidation state: in a salt it's usually smaller, and in an alloy it also counts how the atoms share the space.", "Our own script averages the atoms' charges, and gives any maximum of the density on a bond between two like atoms of a non-metal or metalloid to those atoms.", "Electrons between the atoms, as in an electride, count as an atom's unless the density has a maximum there."], "caution": "The crystal's structure or ground state is in some doubt; see the notes after the results.", "structure": {"cell": {"a": 10.147}, "sites": [["Cu", "12d", 0.25, 0.5, 0], ["Cu", "12e", 0.2218, 0, 0], ["As", "8c", 0.2366, 0.2366, 0.2366], ["S", "2a", 0, 0, 0], ["S", "24g", 0.1199, 0.1199, 0.6399]], "relaxed_in": "r²SCAN", "starting_structure": "a calculated one from the Materials Project"}, "values": {"mean_charges_e": {"Cu": 0.55, "As": 0.77, "S": -0.74}, "charges_of_unlike_sites_e": {"Cu1": 0.59, "Cu2": 0.51, "S1": -0.99, "S2": -0.72}, "mean_basin_volumes_Å3": {"Cu": 13.8, "As": 19.7, "S": 21.4}}, "ground_state": {"method": "r²SCAN", "program": "our DFT code", "energy_above_hull_meV_per_atom": 15, "magnetic_order": "ferromagnetic", "kind_of_order_is_decided_in_this_method": false}, "notes_on_the_results": {"notes": ["The remaining notes are on the crystal's structure and ground state.", "The magnetic order is undecided, since the lowest states are too close to rank with confidence. DFT often gives a metal weak moments that the real one lacks, so this one's may not be real.", "The ground state's Fermi level lies about 0.3 eV below a gap of about 1.3 eV, with 2 holes between them for every 29 atoms."]}, "run_times": {"this_property": ["Our DFT code, r²SCAN single point with Bader charges (29 atoms, 6×6×6 k-mesh, spin-polarised): 95 s on 16 vCPUs (AMD EPYC)."]}}